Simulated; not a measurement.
{"formula": "SnRuTe", "space_group": "P2_1/c", "property": "electric field gradients and quadrupole couplings", "method": {"name": "r²SCAN", "program": "dft", "known_error": "In our tests on 74 crystals, 83 quadrupole couplings of various elements lay typically 10% from the measured ones, and within 25% four times in five, though small ones can be far off."}, "notes": ["The gradients are for atoms at rest. Vzz is the tensor's principal value of largest size. A coupling is the size of eQVzz/h, for the isotope's tabulated quadrupole moment Q (Stone, IAEA, INDC(NDS)-0833, 2021).", "Spin–orbit coupling is left out, which can move the gradients at and beside Sn and Te. In our tests it moved some heavy elements' by next to nothing, and Bi's in Bi₂Se₃ by over half."], "caution": "Some of these results are doubtful; see the notes after them.", "values": {"sites": {"Sn": {"Vzz_1e21_V_per_m2": -33.7, "asymmetry": 0.14}, "Ru": {"Vzz_1e21_V_per_m2": 12.6, "asymmetry": 0.92, "Vzz_axis": "along a", "isotope": "101Ru", "quadrupole_coupling_size_MHz": 140, "highest_NQR_line_MHz": 37.6}, "Te": {"Vzz_1e21_V_per_m2": 25.7, "asymmetry": 0.42}}}, "structure": {"cell": {"a": 6.459, "b": 6.762, "c": 6.815, "beta": 118.01}, "sites": [["Sn", "4e", 0.1508, 0.162, 0.2991], ["Ru", "4e", 0.262, 0.5064, 0.5023], ["Te", "4e", 0.3403, 0.6281, 0.1752]], "relaxed_in": "r²SCAN", "starting_structure": "a calculated one from the Alexandria database"}, "ground_state": {"method": "r²SCAN", "program": "dft", "energy_above_hull_meV_per_atom": 21, "magnetic_order": "none"}, "notes_on_the_results": {"notes": ["By Löwdin's projections, Ru's d orbitals hold 7.57 electrons, and dxy + dx²−y² − (dxz + dyz)/2 − dz² is +0.21, with z along the axis of Vzz. These counts move charge from anions to cations, so they compare only between sites with like neighbours, and to about 0.03 electron. A positive imbalance makes Vzz more positive, but uneven p orbitals, which aren't counted, often outweigh it.", "Where the asymmetry is near 1, Vzz's sign and axis say little.", "The remaining notes are on the crystal's structure and ground state.", "In r²SCAN, a gap as narrow as this crystal's is often half the real one, or less."]}, "run_times": {"this_property": ["r²SCAN single point with electric field gradients (12 atoms, 144 k-points): 24 s on 4 vCPUs (AMD EPYC).", "r²SCAN single point (12 atoms, 144 k-points): 37 s on 4 vCPUs (AMD EPYC).", "Together these used 4.1 vCPU-minutes."]}}